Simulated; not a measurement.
{"formula": "YBiS3", "space_group": "P2_1/m", "property": "Seebeck coefficient against doping and temperature", "of": {"carriers": "holes"}, "method": {"name": "Boltzmann equation at a constant relaxation time, on HSE06's bands with spin–orbit coupling, as our own script fitted them to its levels and r²SCAN's", "program": "The DFT code and BoltzTraP2 26.3.1", "known_error": "In our only tests with gaps over 1 eV in r²SCAN, on three oxides and TiCoSb, whose gaps reach 2.2 eV, it fell short of all 14 measured coefficients, typically by a third. Our checks add no k-points between the lines that a note describes, so a value can occasionally be off by several times what they show, above all where many bands cross near an edge, as in a supercell."}, "notes": ["Each mass is that of one parabolic band with as many holes and the same conductivity or Seebeck coefficient.", "The values without an axis are for grains of all orientations side by side. In so low a symmetry the axes are the conductivity's principal ones, which are found anew at each doping and temperature.", "While one sign of carrier conducts, the coefficient depends on how the relaxation time changes with energy, and not on its length. The second set of values has scattering in proportion to the density of states, which in doped crystals missed measurements by more, nearly always falling short, and sometimes had the wrong sign.", "The highest power factor is sought among the dopings of 10¹⁷ to 10²¹ per cm³ that give the coefficient the carriers' own sign, and leave the Fermi level within 0.5 eV of the gap.", "Doping only moves the Fermi level in the static crystal's bands, which is crude at 10²¹ per cm³. Phonon drag and polarons are left out, and whether the crystal can be so doped or so heated isn't calculated.", "The remaining notes are on the crystal's structure and ground state.", "Without spin–orbit coupling, the gap in r²SCAN+rVV10 of a compound of Pb, Bi or Po can be far wider than the real one, as it is in PbTe and Bi₂Te₃.", "With spin–orbit coupling a gap in r²SCAN+rVV10 is usually too narrow, so it needn't be nearer the real one than the gap without."], "values": {"net_doping_per_cm3": [1e+18, 1e+19, 1e+20, 1e+21], "seebeck_coefficient_microvolt_per_K": {"300 K": [473, 277, 103, 31], "600 K": [560, 362, 176, 59], "900 K": [619, 422, 231, 91]}, "seebeck_coefficient_with_scattering_by_density_of_states_microvolt_per_K": {"300 K": [440, 243, 68, 4], "600 K": [509, 311, 120, 2], "900 K": [555, 357, 163, 17]}, "seebeck_coefficient_by_axis_microvolt_per_K": {"best conducting": {"300 K": [467, 271, 97, 15], "600 K": [549, 351, 164, 85], "900 K": [601, 403, 212, 116]}, "second": {"300 K": [466, 270, 94, 48], "600 K": [543, 345, 224, 32], "900 K": [673, 475, 282, 61]}, "third": {"300 K": [514, 316, 132, 29], "600 K": [610, 413, 156, 61], "900 K": [600, 402, 212, 97]}}, "conductivity_over_relaxation_time_1e18_per_ohm_m_s": {"300 K": [0.041, 0.4, 3.7, 21], "600 K": [0.035, 0.35, 3.3, 20], "900 K": [0.03, 0.29, 2.8, 18]}, "conductivity_over_relaxation_time_by_axis_1e18_per_ohm_m_s": {"best conducting": {"300 K": [0.073, 0.72, 6.3, 28], "600 K": [0.06, 0.59, 5.3, 25], "900 K": [0.047, 0.46, 4.3, 23]}, "second": {"300 K": [0.032, 0.31, 2.7, 27], "600 K": [0.025, 0.25, 2.3, 25], "900 K": [0.023, 0.23, 2.4, 22]}, "third": {"300 K": [0.017, 0.18, 2.2, 9.0], "600 K": [0.021, 0.21, 2.2, 9.4], "900 K": [0.019, 0.19, 1.7, 9.4]}}, "undoped_seebeck_coefficient_microvolt_per_K": {"900 K": 100}, "undoped_seebeck_coefficient_with_scattering_by_density_of_states_microvolt_per_K": {"900 K": 572}, "undoped_seebeck_coefficient_by_axis_microvolt_per_K": {"best conducting": {"900 K": -495}, "second": {"900 K": 491}, "third": {"900 K": 1038}}, "undoped_conductivity_over_relaxation_time_1e18_per_ohm_m_s": {"900 K": 9.2e-05}, "undoped_conductivity_over_relaxation_time_by_axis_1e18_per_ohm_m_s": {"best conducting": {"900 K": 0.00013}, "second": {"900 K": 0.00011}, "third": {"900 K": 3.5e-05}}, "undoped_carriers_of_each_sign_per_cm3": {"900 K": 1700000000000000.0}, "fermi_level_below_the_valence_band_top_eV": {"300 K": [-0.08, -0.02, 0.07, 0.31], "600 K": [-0.22, -0.1, 0.04, 0.3], "900 K": [-0.38, -0.2, -0.01, 0.27]}, "conductivity_mass_in_electron_masses": {"300 K": [0.69, 0.7, 0.75, 1.3], "600 K": [0.8, 0.8, 0.86, 1.4], "900 K": [0.95, 0.96, 1.0, 1.5]}, "seebeck_mass_in_electron_masses": {"300 K": [0.86, 0.85, 0.8, 1.0], "600 K": [0.84, 0.84, 0.84, 1.0], "900 K": [0.88, 0.88, 0.9, 1.1]}, "highest_power_factor_over_relaxation_time_1e10_W_per_m_K2_s": {"300 K": 4.4, "600 K": 10, "900 K": 17}, "doping_at_that_power_factor_per_cm3": {"300 K": 5e+19, "600 K": 1e+20, "900 K": 3e+20}, "seebeck_coefficient_at_that_power_factor_microvolt_per_K": {"300 K": 152, "600 K": 150, "900 K": 150}, "gap_of_these_bands_eV": 1.83}, "structure": {"cell": {"a": 7.118, "b": 3.995, "c": 9.071, "beta": 90.48}, "sites": [["Y", "2e", 0.0751, 0.25, 0.1959], ["Bi", "2e", 0.4149, 0.25, 0.8017], ["S", "2e", 0.096, 0.25, 0.6577], ["S", "2e", 0.4174, 0.25, 0.3399], ["S", "2e", 0.7824, 0.25, 0.9899]], "relaxed_in": "r²SCAN+rVV10", "starting_structure": "a calculated one from the Alexandria database"}, "ground_state": {"method": "r²SCAN+rVV10", "program": "dft", "energy_above_hull_meV_per_atom": 53, "magnetic_order": "none"}, "notes_on_the_results": {"notes": ["The bands are r²SCAN's, corrected by a fit to HSE06's own levels at 46 k-points. Near the edges the fit misses a point that is left out of it by about 4 meV, on average.", "The bands have a gap of 1.83 eV, against a gap of 1.52 eV in r²SCAN with spin–orbit coupling.", "Within 0.3 eV of their top, the valence bands have maxima at the zone-boundary point k = (0.5, 0, 0) (one valley). Here k is in the reciprocal axes of the conventional cell. Valleys with a barrier of under 15 meV between them count as one. Where two bands cross, the interpolation can make the crossing look like a valley.", "The sums count the calculated bands' states within 1.2 eV of the band edges, with BoltzTraP2's limit on the Fermi function's argument (fd._FD_XMAX) set to 60. For the second set, our script finds the mean squared velocity at each energy in bins of 0.005 meV, on up to eight randomly shifted k-meshes.", "BoltzTraP2 interpolated the bands from 989 k-points that symmetry leaves distinct, and misses further points near the edges by about 1 meV. The crystal's lattice planes lie up to 9.1 Å apart, so each k-point near a band edge was put on a line of 12 across the zone, at right angles to those planes. As a check, the sums were repeated with lines of half as many, and with a Fourier series that is smoother from one line to the next, each time with other random shifts. That changes the given tables of Seebeck coefficients and conductivities by 2% or less, with a coefficient's size taken as at least 86 μV/K and at most 500.", "The undoped values hang on the gap, and the coefficient above all on the assumption that electrons and holes have the same relaxation time. At 900 K they hold only for a perfect crystal, since a real one's defects can outnumber so few carriers. At 300 and 600 K so few carriers cross the gap that they aren't given."]}, "run_times": {"this_property": ["r²SCAN single point, 2 runs (10 atoms): 6 s (40 k-points) and 15 s (144 k-points) on 4 vCPUs (AMD EPYC).", "r²SCAN single point with band energies (10 atoms, 40 k-points, bands at 96 k-points): 7 s on 16 vCPUs (AMD EPYC).", "r²SCAN single point with band energies (10 atoms, 40 k-points, bands at 27 k-points): 10 s on 4 vCPUs (AMD EPYC).", "r²SCAN+SOC single point with band energies, 8 runs (10 atoms, 40 k-points): from 7 s (bands at 12 k-points) to 86 s (bands at 148 k-points) on 16 vCPUs, summing to 4.5 min.", "Gaussian-process model of a hybrid's correction to the bands, 3 runs: 2 s each on 4 vCPUs (AMD EPYC), summing to 6 s.", "HSE06+SOC single point with band energies, 2 runs (10 atoms, 18 k-points, light settings): 2.1 min (bands at 17 k-points) and 2.2 min (bands at 21 k-points) on 16 vCPUs (Intel Xeon).", "r²SCAN+SOC single point with band energies, 4 runs (10 atoms, 40 k-points, bands at 131 k-points): 38 to 41 s each on 16 vCPUs (Intel Xeon), summing to 2.6 min.", "BoltzTraP2, band interpolation and Boltzmann transport, 3 runs (10 atoms, 7 bands): from 23 s to 29 s (both of those: 989 irreducible k-points) on 4 vCPUs (AMD EPYC), summing to 80 s.", "BoltzTraP2, band interpolation and search for valleys (10 atoms, 7 bands, 471 irreducible k-points): 14 s on 4 vCPUs (AMD EPYC).", "Together these used 3.2 vCPU-hours."]}}